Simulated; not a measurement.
{"material": "amorphous La₀.₉Tm₀.₁O₁.₅ on 4H-SiC", "family": "amorphous insulators on GaN and silicon carbide", "design": {"channel": "4H-SiC", "host": "La", "guest": "Tm", "share": 0.1, "nitrogen": 0}, "what": "one periodic stack of amorphous La₀.₉Tm₀.₁O₁.₅ and 4H-SiC(0001), with two interfaces", "formula": "La31Tm3C120H24O63Si120", "method": "Quenched from the melt with the learned potential PET-MAD, and partly relaxed in r²SCAN (our DFT code) with the channel's inner planes held. The barriers use this stack's line-up, HSE06 edges for the channel, and dielectric-dependent PBE0 edges for the vibrating glass. The channel is two mirrored halves, whose backs are capped with hydrogen and face each other across a gap.", "check_against_measurements": {"summary": "Barriers for holes were compared with 18 photoemission values from three groups, mostly of simple oxides on GaN. A change of insulator within one group's values was 0.63 eV off, against 1.03 eV for predicting no change, but among the metal oxides alone it was hardly better than predicting no change. Barriers for electrons failed the same check (1.6 eV off, no better than no change), and oxynitrides, the interface's own dipole and the other properties are unchecked.", "properties": {"barrier for holes": {"bar": "missed, with an error in a change of 0.63 eV, where 0.5 was allowed and predicting no change gives 1.03", "least_change_taken_as_resolved": "0.65 eV"}}, "failed": {"barrier for electrons": "an error in a change of 1.63 eV, against a bar of 0.50 and 1.60 for predicting no change"}}, "known_limit": "Against 12 measured cases on GaN and SiC, ten of this method's conduction edges were within about 0.8 eV, as often high as low. MgO's was about 3 eV too low, and that of an oxide of Al and Ti 1.5 eV too high. So a change in the barrier for electrons between insulators was no better than predicting none. Where our DFT code holds a lanthanide's 4f shell in the core, it uses pslibrary's PAW files with an added f projector. That projector was set by agreement with VASP, so a repeat in VASP isn't wholly independent.", "caveats": ["The learned potential treated Tm as Lu. DFT has Tm with its 4f shell in the core, so the edges leave out any 4f levels.", "By our own rule, a cell is partly crystallised if its cations' strongest Bragg peak is over half a perfect crystal's. Glassy ones have 0.15 to 0.4 of it, and some lie between.", "The hybrid's gaps of these glasses can miss those of real films by about 2 eV either way. Silica's is 9.9 eV against a measured 8.9 (Afanas'ev and Stesmans, 2000), and MgO's barriers on GaN are 2.3 eV for holes and 0.1 for electrons, against a measured 1.2 and 2.8 (Supardan and colleagues, 2019)."], "caution": "Some of these results are doubtful; see the notes after them.", "quench_ps": 13.8, "partly_crystallised": false, "strongest_bragg_peak_of_the_cations": 0.399, "barriers_ev": {"electrons": 0.697, "holes": 1.251}, "r2scan_gap_at_one_k_point_ev": 1.107, "largest_force_left_ev_angstrom": 0.209, "structure_from_learned_potential": {"lattice_angstrom": [[9.228, 5.328, 0.0], [-9.228, 5.328, 0.0], [0.0, 0.0, 45.838]], "sites_fractional": [["Si", 0.9971, 0.5012, 0.5934], ["Si", 0.1692, 0.838, 0.5993], ["Si", 0.9984, 0.0035, 0.5997], ["Si", 0.1654, 0.3436, 0.5986], ["Si", 0.3353, 0.6689, 0.5909], ["Si", 0.3331, 0.1686, 0.5995], ["Si", 0.4985, 0.5001, 0.5987], ["Si", 0.6638, 0.8308, 0.599], ["Si", 0.5007, 0.0014, 0.599], ["Si", 0.6691, 0.3385, 0.6005], ["Si", 0.8363, 0.6723, 0.5981], ["Si", 0.831, 0.1691, 0.5975], ["C", 0.1665, 0.6693, 0.5838], ["C", 0.3342, 0.002, 0.5846], ["C", 0.1659, 0.1726, 0.5857], ["C", 0.334, 0.5014, 0.5828], ["C", 0.5017, 0.8366, 0.5832], ["C", 0.5007, 0.3346, 0.585], ["C", 0.6662, 0.6668, 0.5843], ["C", 0.8307, 0.0001, 0.5847], ["C", 0.6651, 0.1699, 0.5846], ["C", 0.8322, 0.5038, 0.5835], ["C", 0.0032, 0.8386, 0.5845], ["C", 0.9981, 0.3348, 0.5829], ["Si", 0.1663, 0.6673, 0.5421], ["Si", 0.3335, 0.0009, 0.5436], ["Si", 0.1664, 0.1675, 0.544], ["Si", 0.3337, 0.4995, 0.5421], ["Si", 0.501, 0.8344, 0.5423], ["Si", 0.5004, 0.3332, 0.5438], ["Si", 0.6668, 0.6667, 0.5434], ["Si", 0.8329, 0.9995, 0.5435], ["Si", 0.6657, 0.1674, 0.5435], ["Si", 0.8325, 0.5002, 0.5427], ["Si", 0.0008, 0.8349, 0.5435], ["Si", 0.9995, 0.333, 0.5423], ["C", 0.1667, 0.5, 0.5293], ["C", 0.3333, 0.8333, 0.5293], ["C", 0.1667, 1.0, 0.5293], ["C", 0.3333, 0.3333, 0.5293], ["C", 0.5, 0.6667, 0.5293], ["C", 0.5, 0.1667, 0.5293], ["C", 0.6667, 0.5, 0.5293], ["C", 0.8333, 0.8333, 0.5293], ["C", 0.6667, 1.0, 0.5293], ["C", 0.8333, 0.3333, 0.5293], ["C", 0.0, 0.6667, 0.5293], ["C", 0.0, 0.1667, 0.5293], ["Si", 0.1667, 0.5, 0.488], ["Si", 0.3333, 0.8333, 0.488], ["Si", 0.1667, 1.0, 0.488], ["Si", 0.3333, 0.3333, 0.488], ["Si", 0.5, 0.6667, 0.488], ["Si", 0.5, 0.1667, 0.488], ["Si", 0.6667, 0.5, 0.488], ["Si", 0.8333, 0.8333, 0.488], ["Si", 0.6667, 1.0, 0.488], ["Si", 0.8333, 0.3333, 0.488], ["Si", 0.0, 0.6667, 0.488], ["Si", 0.0, 0.1667, 0.488], ["C", 0.1667, 0.6667, 0.4742], ["C", 0.3333, 0.0, 0.4742], ["C", 0.1667, 0.1667, 0.4742], ["C", 0.3333, 0.5, 0.4742], ["C", 0.5, 0.8333, 0.4742], ["C", 0.5, 0.3333, 0.4742], ["C", 0.6667, 0.6667, 0.4742], ["C", 0.8333, 0.0, 0.4742], ["C", 0.6667, 0.1667, 0.4742], ["C", 0.8333, 0.5, 0.4742], ["C", 0.0, 0.8333, 0.4742], ["C", 0.0, 0.3333, 0.4742], ["Si", 0.1667, 0.6667, 0.4331], ["Si", 0.3333, 0.0, 0.4331], ["Si", 0.1667, 0.1667, 0.4331], ["Si", 0.3333, 0.5, 0.4331], ["Si", 0.5, 0.8333, 0.4331], ["Si", 0.5, 0.3333, 0.4331], ["Si", 0.6667, 0.6667, 0.4331], ["Si", 0.8333, 0.0, 0.4331], ["Si", 0.6667, 0.1667, 0.4331], ["Si", 0.8333, 0.5, 0.4331], ["Si", 0.0, 0.8333, 0.4331], ["Si", 0.0, 0.3333, 0.4331], ["C", 1.0, 0.5, 0.4195], ["C", 0.1667, 0.8333, 0.4195], ["C", 0.0, 0.0, 0.4195], ["C", 0.1667, 0.3333, 0.4195], ["C", 0.3333, 0.6667, 0.4195], ["C", 0.3333, 0.1667, 0.4195], ["C", 0.5, 0.5, 0.4195], ["C", 0.6667, 0.8333, 0.4195], ["C", 0.5, 1.0, 0.4195], ["C", 0.6667, 0.3333, 0.4195], ["C", 0.8333, 0.6667, 0.4195], ["C", 0.8333, 0.1667, 0.4195], ["Si", 1.0, 0.5, 0.3781], ["Si", 0.1667, 0.8333, 0.3781], ["Si", 0.0, 0.0, 0.3781], ["Si", 0.1667, 0.3333, 0.3781], ["Si", 0.3333, 0.6667, 0.3781], ["Si", 0.3333, 0.1667, 0.3781], ["Si", 0.5, 0.5, 0.3781], ["Si", 0.6667, 0.8333, 0.3781], ["Si", 0.5, 1.0, 0.3781], ["Si", 0.6667, 0.3333, 0.3781], ["Si", 0.8333, 0.6667, 0.3781], ["Si", 0.8333, 0.1667, 0.3781], ["C", 0.1667, 0.6667, 0.3644], ["C", 0.3333, 0.0, 0.3644], ["C", 0.1667, 0.1667, 0.3644], ["C", 0.3333, 0.5, 0.3644], ["C", 0.5, 0.8333, 0.3644], ["C", 0.5, 0.3333, 0.3644], ["C", 0.6667, 0.6667, 0.3644], ["C", 0.8333, 0.0, 0.3644], ["C", 0.6667, 0.1667, 0.3644], ["C", 0.8333, 0.5, 0.3644], ["C", 0.0, 0.8333, 0.3644], ["C", 0.0, 0.3333, 0.3644], ["H", 0.1667, 0.6667, 0.341], ["H", 0.3333, 0.0, 0.341], ["H", 0.1667, 0.1667, 0.341], ["H", 0.3333, 0.5, 0.341], ["H", 0.5, 0.8333, 0.341], ["H", 0.5, 0.3333, 0.341], ["H", 0.6667, 0.6667, 0.341], ["H", 0.8333, 0.0, 0.341], ["H", 0.6667, 0.1667, 0.341], ["H", 0.8333, 0.5, 0.341], ["H", 0.0, 0.8333, 0.341], ["H", 0.0, 0.3333, 0.341], ["Si", 0.0017, 0.4985, 0.999], ["Si", 0.1701, 0.8287, 0.001], ["Si", 0.9991, 0.998, 0.9985], ["Si", 0.1688, 0.3333, 0.9981], ["Si", 0.3378, 0.6695, 0.0002], ["Si", 0.3319, 0.161, 0.9992], ["Si", 0.5022, 0.5016, 0.9987], ["Si", 0.6672, 0.8324, 1.0], ["Si", 0.5002, 0.9996, 0.0033], ["Si", 0.6638, 0.3301, 0.999], ["Si", 0.8358, 0.6652, 0.9991], ["Si", 0.8277, 0.1619, 0.9993], ["C", 0.1677, 0.662, 0.0143], ["C", 0.3329, 0.9982, 0.0148], ["C", 0.1664, 0.1656, 0.0127], ["C", 0.3345, 0.5, 0.0129], ["C", 0.5022, 0.8331, 0.0148], ["C", 0.498, 0.3318, 0.0129], ["C", 0.669, 0.6661, 0.0133], ["C", 0.8335, 0.9987, 0.0135], ["C", 0.6666, 0.1672, 0.0145], ["C", 0.8338, 0.4978, 0.013], ["C", 0.0018, 0.8324, 0.0131], ["C", 0.9994, 0.3302, 0.0123], ["Si", 0.1665, 0.6653, 0.055], ["Si", 0.3334, 0.0001, 0.0555], ["Si", 0.1665, 0.1667, 0.0542], ["Si", 0.3333, 0.4996, 0.0544], ["Si", 0.5004, 0.8335, 0.0555], ["Si", 0.4995, 0.3333, 0.0543], ["Si", 0.6671, 0.6664, 0.0545], ["Si", 0.8337, 0.9999, 0.0546], ["Si", 0.6666, 0.1669, 0.0553], ["Si", 0.8335, 0.4997, 0.0544], ["Si", 1.0, 0.8333, 0.0545], ["Si", 0.0001, 0.3328, 0.0541], ["C", 0.1667, 0.5, 0.0685], ["C", 0.3333, 0.8333, 0.0685], ["C", 0.1667, 1.0, 0.0685], ["C", 0.3333, 0.3333, 0.0685], ["C", 0.5, 0.6667, 0.0685], ["C", 0.5, 0.1667, 0.0685], ["C", 0.6667, 0.5, 0.0685], ["C", 0.8333, 0.8333, 0.0685], ["C", 0.6667, 1.0, 0.0685], ["C", 0.8333, 0.3333, 0.0685], ["C", 0.0, 0.6667, 0.0685], ["C", 0.0, 0.1667, 0.0685], ["Si", 0.1667, 0.5, 0.1099], ["Si", 0.3333, 0.8333, 0.1099], ["Si", 0.1667, 1.0, 0.1099], ["Si", 0.3333, 0.3333, 0.1099], ["Si", 0.5, 0.6667, 0.1099], ["Si", 0.5, 0.1667, 0.1099], ["Si", 0.6667, 0.5, 0.1099], ["Si", 0.8333, 0.8333, 0.1099], ["Si", 0.6667, 1.0, 0.1099], ["Si", 0.8333, 0.3333, 0.1099], ["Si", 0.0, 0.6667, 0.1099], ["Si", 0.0, 0.1667, 0.1099], ["C", 0.1667, 0.6667, 0.1236], ["C", 0.3333, 0.0, 0.1236], ["C", 0.1667, 0.1667, 0.1236], ["C", 0.3333, 0.5, 0.1236], ["C", 0.5, 0.8333, 0.1236], ["C", 0.5, 0.3333, 0.1236], ["C", 0.6667, 0.6667, 0.1236], ["C", 0.8333, 0.0, 0.1236], ["C", 0.6667, 0.1667, 0.1236], ["C", 0.8333, 0.5, 0.1236], ["C", 0.0, 0.8333, 0.1236], ["C", 0.0, 0.3333, 0.1236], ["Si", 0.1667, 0.6667, 0.1648], ["Si", 0.3333, 0.0, 0.1648], ["Si", 0.1667, 0.1667, 0.1648], ["Si", 0.3333, 0.5, 0.1648], ["Si", 0.5, 0.8333, 0.1648], ["Si", 0.5, 0.3333, 0.1648], ["Si", 0.6667, 0.6667, 0.1648], ["Si", 0.8333, 0.0, 0.1648], ["Si", 0.6667, 0.1667, 0.1648], ["Si", 0.8333, 0.5, 0.1648], ["Si", 0.0, 0.8333, 0.1648], ["Si", 0.0, 0.3333, 0.1648], ["C", 1.0, 0.5, 0.1784], ["C", 0.1667, 0.8333, 0.1784], ["C", 0.0, 0.0, 0.1784], ["C", 0.1667, 0.3333, 0.1784], ["C", 0.3333, 0.6667, 0.1784], ["C", 0.3333, 0.1667, 0.1784], ["C", 0.5, 0.5, 0.1784], ["C", 0.6667, 0.8333, 0.1784], ["C", 0.5, 1.0, 0.1784], ["C", 0.6667, 0.3333, 0.1784], ["C", 0.8333, 0.6667, 0.1784], ["C", 0.8333, 0.1667, 0.1784], ["Si", 1.0, 0.5, 0.2197], ["Si", 0.1667, 0.8333, 0.2197], ["Si", 0.0, 0.0, 0.2197], ["Si", 0.1667, 0.3333, 0.2197], ["Si", 0.3333, 0.6667, 0.2197], ["Si", 0.3333, 0.1667, 0.2197], ["Si", 0.5, 0.5, 0.2197], ["Si", 0.6667, 0.8333, 0.2197], ["Si", 0.5, 1.0, 0.2197], ["Si", 0.6667, 0.3333, 0.2197], ["Si", 0.8333, 0.6667, 0.2197], ["Si", 0.8333, 0.1667, 0.2197], ["C", 0.1667, 0.6667, 0.2335], ["C", 0.3333, 0.0, 0.2335], ["C", 0.1667, 0.1667, 0.2335], ["C", 0.3333, 0.5, 0.2335], ["C", 0.5, 0.8333, 0.2335], ["C", 0.5, 0.3333, 0.2335], ["C", 0.6667, 0.6667, 0.2335], ["C", 0.8333, 0.0, 0.2335], ["C", 0.6667, 0.1667, 0.2335], ["C", 0.8333, 0.5, 0.2335], ["C", 0.0, 0.8333, 0.2335], ["C", 0.0, 0.3333, 0.2335], ["H", 0.1667, 0.6667, 0.2568], ["H", 0.3333, 0.0, 0.2568], ["H", 0.1667, 0.1667, 0.2568], ["H", 0.3333, 0.5, 0.2568], ["H", 0.5, 0.8333, 0.2568], ["H", 0.5, 0.3333, 0.2568], ["H", 0.6667, 0.6667, 0.2568], ["H", 0.8333, 0.0, 0.2568], ["H", 0.6667, 0.1667, 0.2568], ["H", 0.8333, 0.5, 0.2568], ["H", 0.0, 0.8333, 0.2568], ["H", 0.0, 0.3333, 0.2568], ["O", 0.2358, 0.3202, 0.7225], ["O", 0.4508, 0.0694, 0.7348], ["O", 0.8439, 0.6767, 0.633], ["La", 0.5118, 0.9417, 0.7666], ["O", 0.7831, 0.2547, 0.6993], ["O", 0.6821, 0.5063, 0.8049], ["O", 0.0252, 0.6486, 0.8125], ["La", 0.8529, 0.8052, 0.7362], ["O", 0.3295, 0.1632, 0.6346], ["O", 0.1745, 0.3377, 0.962], ["O", 0.4653, 0.5779, 0.6887], ["O", 0.4744, 0.6996, 0.9067], ["La", 0.4386, 0.313, 0.8068], ["La", 0.6615, 0.5525, 0.6705], ["O", 0.56, 0.0303, 0.8827], ["O", 0.0317, 0.3604, 0.8104], ["O", 0.8084, 0.4016, 0.8474], ["O", 0.3561, 0.6894, 0.9649], ["O", 0.7666, 0.9484, 0.9126], ["O", 0.8956, 0.8663, 0.8115], ["O", 0.4954, 0.3014, 0.6904], ["O", 0.65, 0.7996, 0.76], ["O", 0.9904, 0.9993, 0.635], ["O", 0.3934, 0.5013, 0.811], ["La", 0.1003, 0.8821, 0.9297], ["La", 0.8875, 0.6671, 0.8545], ["O", 0.84, 0.6628, 0.9632], ["O", 0.6888, 0.6994, 0.8633], ["O", 0.839, 0.1834, 0.6323], ["O", 0.6563, 0.8295, 0.9647], ["O", 0.2272, 0.602, 0.8547], ["La", 0.0028, 0.2897, 0.7273], ["La", 0.2351, 0.1102, 0.7404], ["O", 0.1844, 0.0165, 0.6909], ["O", 0.3374, 0.6863, 0.7552], ["O", 0.5023, 0.9851, 0.6337], ["La", 0.2251, 0.6027, 0.7998], ["La", 0.0107, 0.3763, 0.8626], ["Tm", 0.1126, 0.876, 0.8012], ["La", 0.1602, 0.1189, 0.86], ["O", 0.1471, 0.5155, 0.6897], ["Tm", 0.0159, 0.8389, 0.6636], ["O", 0.6799, 0.5626, 0.7258], ["O", 0.9448, 0.1309, 0.8531], ["La", 0.6348, 0.3167, 0.7288], ["O", 0.8069, 0.1487, 0.9642], ["O", 0.0037, 0.2009, 0.682], ["O", 0.1679, 0.3832, 0.6327], ["La", 0.9682, 0.1631, 0.9307], ["O", 0.8652, 0.3393, 0.9054], ["O", 0.1875, 0.822, 0.9665], ["O", 0.8304, 0.8304, 0.6876], ["O", 0.362, 0.8277, 0.6908], ["La", 0.7112, 0.9375, 0.8654], ["O", 0.744, 0.1588, 0.779], ["La", 0.4465, 0.5377, 0.737], ["O", 0.2792, 0.8156, 0.9096], ["Tm", 0.8242, 0.4728, 0.9363], ["La", 0.2082, 0.584, 0.9278], ["O", 0.207, 0.3898, 0.8961], ["O", 0.3252, 0.1437, 0.9639], ["O", 0.9827, 0.0733, 0.7492], ["O", 0.1296, 0.8919, 0.8532], ["O", 0.4489, 0.3218, 0.758], ["La", 0.9409, 0.1093, 0.7967], ["La", 0.9334, 0.4055, 0.6624], ["La", 0.8479, 0.4178, 0.7941], ["O", 0.4139, 0.2826, 0.8598], ["La", 0.4167, 0.5509, 0.8656], ["La", 0.2447, 0.2773, 0.6705], ["La", 0.6893, 0.6944, 0.9273], ["La", 0.6465, 0.7044, 0.8058], ["O", 0.0047, 0.4894, 0.7534], ["O", 0.6451, 0.8195, 0.6339], ["O", 0.5166, 0.8008, 0.8333], ["La", 0.6269, 0.2773, 0.8795], ["O", 0.6173, 0.439, 0.911], ["O", 0.4803, 0.4982, 0.6334], ["O", 0.5052, 0.5084, 0.9631], ["O", 0.6608, 0.3238, 0.9639], ["O", 0.3248, 0.8884, 0.8029], ["La", 0.3616, 0.6699, 0.6602], ["La", 0.3668, 0.3167, 0.9315], ["O", 0.9144, 0.6711, 0.9054], ["O", 0.1732, 0.8276, 0.6343], ["La", 0.1497, 0.6928, 0.7217], ["O", 0.085, 0.851, 0.7543], ["O", 0.6904, 0.3592, 0.6353], ["La", 0.5345, 0.9208, 0.9351], ["O", 0.1887, 0.1163, 0.8022], ["O", 0.9561, 0.6378, 0.6874], ["La", 0.4142, 0.0571, 0.6733], ["O", 0.9941, 0.9957, 0.9629], ["La", 0.3359, 0.855, 0.859], ["O", 0.007, 0.5022, 0.963], ["O", 0.1536, 0.1032, 0.9089], ["La", 0.7916, 0.0093, 0.6679]]}, "structure_after_r2scan": {"lattice_angstrom": [[9.228, 5.328, 0.0], [-9.228, 5.328, 0.0], [0.0, 0.0, 45.838]], "sites_fractional": [["Si", 0.9971, 0.4989, 0.5886], ["Si", 0.1677, 0.8369, 0.5995], ["Si", 0.9984, 0.0041, 0.5998], ["Si", 0.165, 0.3444, 0.5985], ["Si", 0.3357, 0.6666, 0.588], ["Si", 0.3326, 0.1678, 0.6], ["Si", 0.4981, 0.4978, 0.5986], ["Si", 0.6633, 0.8281, 0.5994], ["Si", 0.4992, 0.0009, 0.5996], ["Si", 0.6656, 0.3349, 0.6003], ["Si", 0.8363, 0.6733, 0.5986], ["Si", 0.8287, 0.1677, 0.5971], ["C", 0.1668, 0.668, 0.5838], ["C", 0.333, 0.0006, 0.585], ["C", 0.166, 0.1732, 0.586], ["C", 0.334, 0.5002, 0.5825], ["C", 0.5006, 0.8354, 0.5839], ["C", 0.4996, 0.333, 0.5848], ["C", 0.6659, 0.6652, 0.5845], ["C", 0.8297, 0.9992, 0.585], ["C", 0.6632, 0.1678, 0.5845], ["C", 0.8325, 0.5031, 0.5842], ["C", 0.0028, 0.8382, 0.5846], ["C", 0.9971, 0.3328, 0.5824], ["Si", 0.1666, 0.6678, 0.5411], ["Si", 0.3333, 0.0013, 0.5439], ["Si", 0.1666, 0.1677, 0.5442], ["Si", 0.3342, 0.4989, 0.5417], ["Si", 0.5015, 0.8345, 0.5422], ["Si", 0.5001, 0.3325, 0.5439], ["Si", 0.6671, 0.6667, 0.5436], ["Si", 0.8325, 0.9989, 0.5438], ["Si", 0.6646, 0.1666, 0.5436], ["Si", 0.8317, 0.4997, 0.5424], ["Si", 0.0008, 0.8357, 0.5437], ["Si", 0.999, 0.3318, 0.5416], ["C", 0.1667, 0.5, 0.5293], ["C", 0.3333, 0.8333, 0.5293], ["C", 0.1667, 1.0, 0.5293], ["C", 0.3333, 0.3333, 0.5293], ["C", 0.5, 0.6667, 0.5293], ["C", 0.5, 0.1667, 0.5293], ["C", 0.6667, 0.5, 0.5293], ["C", 0.8333, 0.8333, 0.5293], ["C", 0.6667, 1.0, 0.5293], ["C", 0.8333, 0.3333, 0.5293], ["C", 0.0, 0.6667, 0.5293], ["C", 0.0, 0.1667, 0.5293], ["Si", 0.1667, 0.5, 0.488], ["Si", 0.3333, 0.8333, 0.488], ["Si", 0.1667, 1.0, 0.488], ["Si", 0.3333, 0.3333, 0.488], ["Si", 0.5, 0.6667, 0.488], ["Si", 0.5, 0.1667, 0.488], ["Si", 0.6667, 0.5, 0.488], ["Si", 0.8333, 0.8333, 0.488], ["Si", 0.6667, 1.0, 0.488], ["Si", 0.8333, 0.3333, 0.488], ["Si", 0.0, 0.6667, 0.488], ["Si", 0.0, 0.1667, 0.488], ["C", 0.1667, 0.6667, 0.4742], ["C", 0.3333, 0.0, 0.4742], ["C", 0.1667, 0.1667, 0.4742], ["C", 0.3333, 0.5, 0.4742], ["C", 0.5, 0.8333, 0.4742], ["C", 0.5, 0.3333, 0.4742], ["C", 0.6667, 0.6667, 0.4742], ["C", 0.8333, 0.0, 0.4742], ["C", 0.6667, 0.1667, 0.4742], ["C", 0.8333, 0.5, 0.4742], ["C", 0.0, 0.8333, 0.4742], ["C", 0.0, 0.3333, 0.4742], ["Si", 0.1667, 0.6667, 0.4331], ["Si", 0.3333, 0.0, 0.4331], ["Si", 0.1667, 0.1667, 0.4331], ["Si", 0.3333, 0.5, 0.4331], ["Si", 0.5, 0.8333, 0.4331], ["Si", 0.5, 0.3333, 0.4331], ["Si", 0.6667, 0.6667, 0.4331], ["Si", 0.8333, 0.0, 0.4331], ["Si", 0.6667, 0.1667, 0.4331], ["Si", 0.8333, 0.5, 0.4331], ["Si", 0.0, 0.8333, 0.4331], ["Si", 0.0, 0.3333, 0.4331], ["C", 1.0, 0.5, 0.4195], ["C", 0.1667, 0.8333, 0.4195], ["C", 0.0, 0.0, 0.4195], ["C", 0.1667, 0.3333, 0.4195], ["C", 0.3333, 0.6667, 0.4195], ["C", 0.3333, 0.1667, 0.4195], ["C", 0.5, 0.5, 0.4195], ["C", 0.6667, 0.8333, 0.4195], ["C", 0.5, 1.0, 0.4195], ["C", 0.6667, 0.3333, 0.4195], ["C", 0.8333, 0.6667, 0.4195], ["C", 0.8333, 0.1667, 0.4195], ["Si", 1.0, 0.5, 0.3781], ["Si", 0.1667, 0.8333, 0.3781], ["Si", 0.0, 0.0, 0.3781], ["Si", 0.1667, 0.3333, 0.3781], ["Si", 0.3333, 0.6667, 0.3781], ["Si", 0.3333, 0.1667, 0.3781], ["Si", 0.5, 0.5, 0.3781], ["Si", 0.6667, 0.8333, 0.3781], ["Si", 0.5, 1.0, 0.3781], ["Si", 0.6667, 0.3333, 0.3781], ["Si", 0.8333, 0.6667, 0.3781], ["Si", 0.8333, 0.1667, 0.3781], ["C", 0.1667, 0.6667, 0.3644], ["C", 0.3333, 0.0, 0.3644], ["C", 0.1667, 0.1667, 0.3644], ["C", 0.3333, 0.5, 0.3644], ["C", 0.5, 0.8333, 0.3644], ["C", 0.5, 0.3333, 0.3644], ["C", 0.6667, 0.6667, 0.3644], ["C", 0.8333, 0.0, 0.3644], ["C", 0.6667, 0.1667, 0.3644], ["C", 0.8333, 0.5, 0.3644], ["C", 0.0, 0.8333, 0.3644], ["C", 0.0, 0.3333, 0.3644], ["H", 0.1667, 0.6667, 0.341], ["H", 0.3333, 0.0, 0.341], ["H", 0.1667, 0.1667, 0.341], ["H", 0.3333, 0.5, 0.341], ["H", 0.5, 0.8333, 0.341], ["H", 0.5, 0.3333, 0.341], ["H", 0.6667, 0.6667, 0.341], ["H", 0.8333, 0.0, 0.341], ["H", 0.6667, 0.1667, 0.341], ["H", 0.8333, 0.5, 0.341], ["H", 0.0, 0.8333, 0.341], ["H", 0.0, 0.3333, 0.341], ["Si", 0.002, 0.4993, 0.9996], ["Si", 0.1711, 0.8293, 0.0017], ["Si", 0.9997, 0.9967, 0.9989], ["Si", 0.1677, 0.3323, 0.9982], ["Si", 0.3336, 0.666, 0.0001], ["Si", 0.3329, 0.1632, 0.0], ["Si", 0.5015, 0.5005, 0.9988], ["Si", 0.6688, 0.8316, 0.9998], ["Si", 0.5, 0.0002, 0.0097], ["Si", 0.6639, 0.3309, 0.9995], ["Si", 0.836, 0.6643, 0.9993], ["Si", 0.8301, 0.1614, 0.9994], ["C", 0.1675, 0.6626, 0.0147], ["C", 0.3333, 0.9995, 0.0156], ["C", 0.1664, 0.1652, 0.0129], ["C", 0.334, 0.4992, 0.013], ["C", 0.5013, 0.8326, 0.0141], ["C", 0.4989, 0.3322, 0.0133], ["C", 0.6687, 0.6655, 0.0133], ["C", 0.8337, 0.9977, 0.0136], ["C", 0.6675, 0.1669, 0.0145], ["C", 0.8336, 0.4972, 0.0133], ["C", 0.0023, 0.8316, 0.0133], ["C", 0.9994, 0.3304, 0.0125], ["Si", 0.1659, 0.6648, 0.0551], ["Si", 0.3326, 0.0003, 0.0564], ["Si", 0.1664, 0.167, 0.0542], ["Si", 0.3327, 0.499, 0.0542], ["Si", 0.5002, 0.8325, 0.0559], ["Si", 0.4997, 0.3339, 0.0544], ["Si", 0.6676, 0.6663, 0.0544], ["Si", 0.8341, 0.9996, 0.0545], ["Si", 0.6677, 0.1677, 0.0559], ["Si", 0.8333, 0.4999, 0.0544], ["Si", 0.9997, 0.8327, 0.0544], ["Si", 0.0004, 0.3326, 0.0541], ["C", 0.1667, 0.5, 0.0685], ["C", 0.3333, 0.8333, 0.0685], ["C", 0.1667, 1.0, 0.0685], ["C", 0.3333, 0.3333, 0.0685], ["C", 0.5, 0.6667, 0.0685], ["C", 0.5, 0.1667, 0.0685], ["C", 0.6667, 0.5, 0.0685], ["C", 0.8333, 0.8333, 0.0685], ["C", 0.6667, 1.0, 0.0685], ["C", 0.8333, 0.3333, 0.0685], ["C", 0.0, 0.6667, 0.0685], ["C", 0.0, 0.1667, 0.0685], ["Si", 0.1667, 0.5, 0.1099], ["Si", 0.3333, 0.8333, 0.1099], ["Si", 0.1667, 1.0, 0.1099], ["Si", 0.3333, 0.3333, 0.1099], ["Si", 0.5, 0.6667, 0.1099], ["Si", 0.5, 0.1667, 0.1099], ["Si", 0.6667, 0.5, 0.1099], ["Si", 0.8333, 0.8333, 0.1099], ["Si", 0.6667, 1.0, 0.1099], ["Si", 0.8333, 0.3333, 0.1099], ["Si", 0.0, 0.6667, 0.1099], ["Si", 0.0, 0.1667, 0.1099], ["C", 0.1667, 0.6667, 0.1236], ["C", 0.3333, 0.0, 0.1236], ["C", 0.1667, 0.1667, 0.1236], ["C", 0.3333, 0.5, 0.1236], ["C", 0.5, 0.8333, 0.1236], ["C", 0.5, 0.3333, 0.1236], ["C", 0.6667, 0.6667, 0.1236], ["C", 0.8333, 0.0, 0.1236], ["C", 0.6667, 0.1667, 0.1236], ["C", 0.8333, 0.5, 0.1236], ["C", 0.0, 0.8333, 0.1236], ["C", 0.0, 0.3333, 0.1236], ["Si", 0.1667, 0.6667, 0.1648], ["Si", 0.3333, 0.0, 0.1648], ["Si", 0.1667, 0.1667, 0.1648], ["Si", 0.3333, 0.5, 0.1648], ["Si", 0.5, 0.8333, 0.1648], ["Si", 0.5, 0.3333, 0.1648], ["Si", 0.6667, 0.6667, 0.1648], ["Si", 0.8333, 0.0, 0.1648], ["Si", 0.6667, 0.1667, 0.1648], ["Si", 0.8333, 0.5, 0.1648], ["Si", 0.0, 0.8333, 0.1648], ["Si", 0.0, 0.3333, 0.1648], ["C", 1.0, 0.5, 0.1784], ["C", 0.1667, 0.8333, 0.1784], ["C", 0.0, 0.0, 0.1784], ["C", 0.1667, 0.3333, 0.1784], ["C", 0.3333, 0.6667, 0.1784], ["C", 0.3333, 0.1667, 0.1784], ["C", 0.5, 0.5, 0.1784], ["C", 0.6667, 0.8333, 0.1784], ["C", 0.5, 1.0, 0.1784], ["C", 0.6667, 0.3333, 0.1784], ["C", 0.8333, 0.6667, 0.1784], ["C", 0.8333, 0.1667, 0.1784], ["Si", 1.0, 0.5, 0.2197], ["Si", 0.1667, 0.8333, 0.2197], ["Si", 0.0, 0.0, 0.2197], ["Si", 0.1667, 0.3333, 0.2197], ["Si", 0.3333, 0.6667, 0.2197], ["Si", 0.3333, 0.1667, 0.2197], ["Si", 0.5, 0.5, 0.2197], ["Si", 0.6667, 0.8333, 0.2197], ["Si", 0.5, 1.0, 0.2197], ["Si", 0.6667, 0.3333, 0.2197], ["Si", 0.8333, 0.6667, 0.2197], ["Si", 0.8333, 0.1667, 0.2197], ["C", 0.1667, 0.6667, 0.2335], ["C", 0.3333, 0.0, 0.2335], ["C", 0.1667, 0.1667, 0.2335], ["C", 0.3333, 0.5, 0.2335], ["C", 0.5, 0.8333, 0.2335], ["C", 0.5, 0.3333, 0.2335], ["C", 0.6667, 0.6667, 0.2335], ["C", 0.8333, 0.0, 0.2335], ["C", 0.6667, 0.1667, 0.2335], ["C", 0.8333, 0.5, 0.2335], ["C", 0.0, 0.8333, 0.2335], ["C", 0.0, 0.3333, 0.2335], ["H", 0.1667, 0.6667, 0.2568], ["H", 0.3333, 0.0, 0.2568], ["H", 0.1667, 0.1667, 0.2568], ["H", 0.3333, 0.5, 0.2568], ["H", 0.5, 0.8333, 0.2568], ["H", 0.5, 0.3333, 0.2568], ["H", 0.6667, 0.6667, 0.2568], ["H", 0.8333, 0.0, 0.2568], ["H", 0.6667, 0.1667, 0.2568], ["H", 0.8333, 0.5, 0.2568], ["H", 0.0, 0.8333, 0.2568], ["H", 0.0, 0.3333, 0.2568], ["O", 0.2294, 0.3221, 0.7211], ["O", 0.4622, 0.0915, 0.739], ["O", 0.8453, 0.6781, 0.6334], ["La", 0.5104, 0.9465, 0.7684], ["O", 0.7507, 0.2337, 0.695], ["O", 0.6819, 0.4944, 0.8067], ["O", 0.0305, 0.6401, 0.8115], ["La", 0.8487, 0.814, 0.7364], ["O", 0.3297, 0.1611, 0.635], ["O", 0.1711, 0.3342, 0.962], ["O", 0.4516, 0.5908, 0.687], ["O", 0.469, 0.6848, 0.9083], ["La", 0.4351, 0.2987, 0.8059], ["La", 0.6546, 0.5734, 0.6703], ["O", 0.5579, 0.0205, 0.8835], ["O", 0.039, 0.3599, 0.8077], ["O", 0.8127, 0.3972, 0.8497], ["O", 0.3487, 0.6828, 0.9649], ["O", 0.7627, 0.9355, 0.9114], ["O", 0.8898, 0.8559, 0.8121], ["O", 0.4962, 0.3184, 0.6907], ["O", 0.6376, 0.798, 0.7613], ["O", 0.9913, 0.0008, 0.6351], ["O", 0.3924, 0.4865, 0.8141], ["La", 0.0949, 0.8684, 0.9308], ["La", 0.8854, 0.6574, 0.8547], ["O", 0.8417, 0.6597, 0.9635], ["O", 0.6855, 0.6889, 0.8645], ["O", 0.841, 0.1905, 0.6316], ["O", 0.6538, 0.8255, 0.9647], ["O", 0.2231, 0.5922, 0.8592], ["La", 0.9981, 0.2881, 0.7267], ["La", 0.2376, 0.1162, 0.7396], ["O", 0.1928, 0.0268, 0.6904], ["O", 0.3036, 0.6616, 0.7561], ["O", 0.5015, 0.9837, 0.6345], ["La", 0.2414, 0.6042, 0.8037], ["La", 0.0106, 0.3674, 0.8629], ["Tm", 0.1128, 0.8699, 0.8011], ["La", 0.1586, 0.1093, 0.8607], ["O", 0.1336, 0.5189, 0.6893], ["Tm", 0.0196, 0.8466, 0.664], ["O", 0.6734, 0.5782, 0.7251], ["O", 0.9438, 0.1234, 0.8535], ["La", 0.6452, 0.3419, 0.7295], ["O", 0.8087, 0.1479, 0.9644], ["O", 0.9962, 0.2053, 0.6818], ["O", 0.1642, 0.3925, 0.632], ["La", 0.9638, 0.151, 0.9304], ["O", 0.9001, 0.3483, 0.9083], ["O", 0.2027, 0.8351, 0.9676], ["O", 0.8321, 0.842, 0.6875], ["O", 0.3489, 0.8351, 0.6927], ["La", 0.7091, 0.9261, 0.8642], ["O", 0.7317, 0.1384, 0.7872], ["La", 0.4355, 0.5429, 0.7358], ["O", 0.2779, 0.8057, 0.9109], ["Tm", 0.826, 0.4655, 0.9365], ["La", 0.2009, 0.5613, 0.9272], ["O", 0.2092, 0.3708, 0.8965], ["O", 0.3296, 0.1438, 0.965], ["O", 0.9779, 0.0772, 0.749], ["O", 0.1246, 0.8802, 0.8537], ["O", 0.4458, 0.3399, 0.7579], ["La", 0.94, 0.1038, 0.7975], ["La", 0.9101, 0.4018, 0.6636], ["La", 0.8479, 0.4079, 0.795], ["O", 0.4133, 0.2683, 0.8595], ["La", 0.42, 0.5374, 0.8664], ["La", 0.2448, 0.2874, 0.6696], ["La", 0.6882, 0.686, 0.9275], ["La", 0.6429, 0.69, 0.8051], ["O", 0.9245, 0.4551, 0.746], ["O", 0.6432, 0.8144, 0.6343], ["O", 0.5036, 0.7787, 0.8339], ["La", 0.6192, 0.2676, 0.8786], ["O", 0.6125, 0.4235, 0.9112], ["O", 0.4728, 0.4898, 0.6331], ["O", 0.5038, 0.5029, 0.9633], ["O", 0.6619, 0.3196, 0.9646], ["O", 0.328, 0.8912, 0.8042], ["La", 0.3417, 0.6844, 0.6608], ["La", 0.3641, 0.3085, 0.9317], ["O", 0.9081, 0.6602, 0.9058], ["O", 0.168, 0.8143, 0.6342], ["La", 0.1278, 0.6848, 0.7235], ["O", 0.0816, 0.8531, 0.754], ["O", 0.686, 0.355, 0.635], ["La", 0.5201, 0.899, 0.9336], ["O", 0.1862, 0.1084, 0.8027], ["O", 0.945, 0.6424, 0.688], ["La", 0.434, 0.0809, 0.6745], ["O", 0.9941, 0.9911, 0.9634], ["La", 0.3308, 0.8453, 0.8607], ["O", 0.0102, 0.5083, 0.9638], ["O", 0.1529, 0.0881, 0.9095], ["La", 0.7851, 0.0137, 0.6668]]}, "definitions": "The barrier for holes is the channel's valence edge less the insulator's, and that for electrons is the insulator's conduction edge less the channel's. By our own rule, the glass's valence edge passes over one filled level for every 20 anions, which in oxides usually puts it 0.2 to 0.7 eV under the highest, and with nitrogen can put it further. Its conduction edge passes over up to as many empty levels that are spread over fewer than ten atoms.", "notes_on_the_results": {"caveats": ["Half or more of this design's stacks partly crystallised, so its mean barriers aren't those of a wholly amorphous insulator."]}, "run_times": ["r²SCAN and HSE06 on the channel's crystal in our DFT code (8 atoms): 8 s on 16 vCPUs (Intel Xeon).", "melt, quench and vibrations of the glass with PET-MAD, 6 runs (95 atoms): 990 to 1,668 s each on 4 vCPUs (AMD EPYC, Intel Xeon).", "r²SCAN relaxation of the glass in our DFT code, 6 runs (95 atoms): 172 to 1,456 s each on 16 vCPUs (AMD EPYC, Intel Xeon).", "levels of the glass in our DFT code, once with HSE06 and twice with dielectric-dependent PBE0, 6 runs (95 atoms): 275 to 495 s each on 16 vCPUs (AMD EPYC, Intel Xeon).", "melt and quench of the insulator on the channel with PET-MAD, 10 runs (265 atoms): 951 to 2,254 s each on 16 vCPUs (AMD EPYC, Intel Xeon).", "r²SCAN relaxation of the stack in our DFT code, 10 runs (361 atoms): 263 to 1,034 s each on 16 vCPUs (AMD EPYC, Intel Xeon)."]}